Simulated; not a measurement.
{"formula": "YRh4ZnIn2", "space_group": "P4/mmm", "property": "orbital make-up of the electronic states", "method": {"name": "r²SCAN, with Löwdin's projections of the states", "program": "our DFT code", "known_error": "In our tests on 61 crystals, our DFT code and VASP agreed within 0.05 eV on a centre and 1 point on a share nine times in ten, but another choice of orbitals often changes a share by 10 to 60% of itself, and typically moves a centre by 0.1 eV, or by 0.3 for an early metal's d and 0.7 for a metal's p."}, "notes": ["Our DFT code projects the states on free atoms' orbitals, made orthogonal by Löwdin's method, and our own script averages over energy, so counts and shares are approximate.", "A shell's centre is the mean energy of the middle 80% of its filled states, over all its element's atoms, and its marks are the means around their 10% and 90% points. Its count includes its share of the bonds, so a formally empty shell has one too.", "In our tests against measurement (in arXiv:1505.05245 and arXiv:2007.11150), r²SCAN put the d states of Zn and Cd 1.6 to 3.2 eV too high.", "Energies are from the Fermi level, and states are counted down to −12 eV, or −17 for Y 4d, Zn 3d, In 5s and In 5p. A shell may have gaps between its marks, so its centre is a mean and needn't be a level. Weight in a distant band can pull a mark far out, and the centre too.", "Densities of states are of both spins, and are converged to about 5%, except beside narrow peaks and in dips. Those at the Fermi level are averaged over about 0.1 eV, so beside a steep edge they take in its tail.", "The rest of the states lies in shells that aren't named, such as most elements' outer s, or in no orbital, as between the atoms. Most metals' empty p shells aren't projected on, so their neighbours' counts and shares take in part of that weight.", "The d shell of Y is wide enough to take in part of the neighbours' states, so its weight in the filled states and at the Fermi level can be too high.", "These states are calculated without spin–orbit coupling, which would split In 5p."], "structure": {"cell": {"a": 4.506, "c": 6.458}, "sites": [["Y", "1a", 0, 0, 0], ["Rh", "4i", 0, 0.5, 0.2682], ["Zn", "1d", 0.5, 0.5, 0.5], ["In", "1b", 0, 0, 0.5], ["In", "1c", 0.5, 0.5, 0]], "relaxed_in": "r²SCAN", "starting_structure": "a calculated one from the Open Quantum Materials Database"}, "values": {"filled_shells": {"Y 4d": {"electrons_per_atom": 2.1, "centre_eV": -2.95, "lower_mark_eV": -6.1, "upper_mark_eV": -1.0}, "Rh 4d": {"electrons_per_atom": 8.5, "centre_eV": -2.23, "lower_mark_eV": -4.0, "upper_mark_eV": -1.0}, "Zn 3d": {"electrons_per_atom": 10.0, "centre_eV": -7.01, "lower_mark_eV": -7.2, "upper_mark_eV": -6.5}, "In 5s": {"electrons_per_atom": 1.1, "centre_eV": -6.44, "lower_mark_eV": -8.0, "upper_mark_eV": -2.4}, "In 5p": {"electrons_per_atom": 2.1, "centre_eV": -3.32, "lower_mark_eV": -5.9, "upper_mark_eV": -1.0}}, "states_at_the_fermi_level_per_eV_per_atom": 0.17, "mean_states_per_eV_per_atom_in_ranges_from_the_fermi_level": {"−1.5 to 0 eV": 0.93, "−0.3 to 0 eV": 0.26, "0 to 0.3 eV": 0.18, "0 to 1.5 eV": 0.4}, "shares_at_the_fermi_level_percent": {"Rh 4d": 56, "In 5p": 18, "Y 4d": 11, "In 5s": 3, "Zn 3d": 1, "the rest": 11}, "states_at_the_fermi_level_per_eV_per_atom_of_its_element": {"Y 4d": 0.15, "Rh 4d": 0.19, "Zn 3d": 0.01, "In 5s": 0.022, "In 5p": 0.12}}, "ground_state": {"method": "r²SCAN", "program": "our DFT code", "energy_above_hull_meV_per_atom": 0, "magnetic_order": "none"}, "notes_on_the_results": {"notes": ["Within 1.5 eV of the Fermi level the density of states, per eV and atom and averaged over about 0.1 eV, is highest (1.89) at −1.35 eV. Within 1.5 eV of the Fermi level it is lowest (0.16) at +0.05 eV."]}, "run_times": {"this_property": ["Our DFT code, r²SCAN single point with density of states (8 atoms, 384 k-points, 2,250-point k-mesh for the density of states): 18 s on 16 vCPUs (AMD EPYC)."]}}